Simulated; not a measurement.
{"material": "amorphous Co₅₉B₃₀Zr₁₁", "nominal_atomic_percent": {"B": 30.0, "Co": 59.0, "Zr": 11.0}, "how_its_cells_were_made": "The learned potential PET-OMat-S 1.0 cooled 4 melts of about 100 atoms (starting temperature 3100 to 3700 K) at 85 to 100 K/ps, with its pressure corrected to DFT's, to 45% of their starting temperature, and then to 300 K in a few ps. VASP, in r²SCAN at one k-point, with collinear spin from a ferromagnetic start, then relaxed each glass's atoms and volume at 0 K. So fast a quench leaves more disorder than a real glass has, and the composition may really crystallise or unmix.", "cell": "Number 3 of 4. One cell's values scatter about the glass's.", "atoms_in_the_cell": {"B": 30, "Co": 58, "Zr": 11}, "structure": {"method": "A learned potential's quench, relaxed in r²SCAN by VASP.", "cubic_cell_side_angstrom": 10.066, "positions_angstrom": {"B": [[7.47, 4.0, 9.95], [1.4, 0.0, 6.18], [6.35, 8.68, 6.68], [2.09, 1.36, 5.09], [7.41, 3.31, 5.09], [9.24, 8.59, 3.71], [6.06, 3.24, 9.04], [3.62, 7.85, 4.94], [4.13, 5.0, 4.02], [1.2, 5.08, 6.4], [6.84, 8.42, 3.39], [4.45, 3.38, 9.87], [9.42, 5.79, 2.84], [9.08, 1.15, 8.05], [1.48, 5.53, 2.48], [3.06, 0.43, 8.85], [6.79, 1.33, 1.83], [3.76, 0.73, 2.28], [6.36, 1.86, 7.92], [9.78, 1.33, 2.76], [4.1, 9.24, 1.57], [9.87, 7.9, 1.03], [3.8, 1.74, 5.94], [1.87, 2.75, 1.16], [4.77, 3.6, 3.13], [6.89, 7.28, 5.43], [4.59, 6.76, 8.84], [3.9, 5.8, 0.02], [8.61, 0.66, 6.22], [10.04, 7.63, 7.85]], "Co": [[5.97, 6.12, 7.39], [0.37, 9.58, 1.97], [0.38, 0.04, 4.39], [7.7, 4.4, 8.0], [0.26, 1.68, 0.71], [3.9, 4.65, 8.36], [8.59, 1.74, 4.48], [0.25, 1.66, 6.38], [3.04, 5.6, 5.98], [2.63, 9.21, 3.25], [0.4, 3.79, 2.13], [2.26, 4.63, 0.55], [8.03, 9.15, 5.21], [2.24, 3.35, 5.8], [1.82, 1.46, 2.75], [0.24, 5.99, 0.94], [6.45, 2.59, 3.45], [8.62, 4.1, 3.72], [2.75, 2.37, 9.47], [5.61, 10.06, 2.74], [0.87, 0.68, 8.84], [4.6, 7.76, 3.05], [6.08, 3.25, 1.15], [6.16, 8.17, 8.63], [9.82, 9.45, 7.19], [7.94, 2.41, 6.84], [3.94, 1.86, 3.97], [4.72, 9.94, 7.46], [7.51, 5.28, 5.84], [9.63, 5.88, 7.01], [3.82, 8.63, 9.44], [5.87, 5.28, 9.8], [8.09, 5.02, 1.49], [8.36, 2.5, 1.89], [5.49, 8.68, 4.95], [8.34, 7.53, 2.21], [9.51, 3.89, 5.88], [3.29, 9.78, 5.48], [2.22, 9.02, 7.68], [7.82, 2.09, 9.34], [8.76, 6.74, 4.57], [8.05, 0.03, 2.87], [0.64, 2.68, 4.22], [2.46, 1.34, 7.23], [0.6, 7.38, 3.03], [7.32, 0.1, 7.72], [4.24, 5.27, 1.92], [2.58, 3.94, 3.23], [9.44, 3.87, 0.03], [0.62, 8.49, 9.5], [4.05, 7.68, 6.99], [5.05, 6.36, 5.15], [2.44, 0.25, 0.73], [2.83, 6.43, 3.71], [0.74, 5.19, 4.4], [8.13, 7.66, 7.03], [3.77, 2.63, 1.61], [4.5, 2.34, 7.86]], "Zr": [[5.24, 0.81, 10.05], [2.44, 7.5, 1.24], [5.18, 3.82, 5.96], [1.12, 7.65, 5.56], [2.01, 6.38, 8.44], [0.72, 3.39, 8.19], [8.39, 9.76, 0.13], [5.9, 7.62, 1.01], [6.14, 0.99, 5.44], [6.5, 5.56, 3.29], [8.41, 6.55, 9.38]]}}, "density": {"method": "The volume that VASP's r²SCAN gave after the learned potential's quench.", "known_error": "Against 31 measured amorphous metals it was 3% high on average, and its root-mean-square error in a change was 9%.", "g_per_cm3": 7.73}}